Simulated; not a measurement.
{"formula": "KRuCl4", "space_group": "P-1", "property": "magnetic ground state among collinear orders", "method": {"name": "r²SCAN+rVV10", "program": "dft", "known_error": "On insulators without a U in our tests, it told rightly whether a magnet has a net moment or is an antiferromagnet in 124 of 135, missed measured ordered moments by 0.4 μB on average, and gave an order to 9 of 22 that really have none. Its competing phases and elements may have used any of our builds. Put on one zero, their energies agreed within 0.13 meV per atom in nine of ten, but about one magnetic run in fifty ended in another state."}, "notes": ["The moments are spins alone, and a site's is that within a sphere whose radius is about 0.4 of its atom's shortest bond. That holds only a third to three quarters of a 4d or 5d ion's spin.", "A label such as Cl3 counts that element's sites, in the structure's order.", "Without a U, the gap in r²SCAN+rVV10 of a compound with moments on an open d shell can be several times too narrow."], "caution": "Some of these results are doubtful; see the notes after them.", "structure": {"cell": {"a": 6.073, "b": 6.848, "c": 7.935, "alpha": 101.02, "beta": 102.82, "gamma": 108.79}, "sites": [["K", "2i", 0.234, 0.1352, 0.3628], ["Ru", "2i", 0.3181, 0.5983, 0.1076], ["Cl", "2i", 0.0145, 0.7422, 0.017], ["Cl", "2i", 0.2354, 0.6061, 0.3831], ["Cl", "2i", 0.3725, 0.0603, 0.7605], ["Cl", "2i", 0.399, 0.5679, 0.8274]], "relaxed_in": "r²SCAN+rVV10", "starting_structure": "a calculated one from the Alexandria database"}, "values": {"magnetic_order": "antiferromagnetic", "kind_of_order_is_decided_in_this_method": true, "net_moment_μB_per_formula_unit": 0.0, "site_moments_μB": {"Ru": [0.7, -0.7], "Cl3": [0.04, -0.04]}, "list_of_orders": [{"order": "the ground state's order (spins opposed in none of the Ru–Ru pairs at 3.51 Å, none at 3.54 Å, none at 5.96 Å and all at 6.67 Å)", "energy_meV_per_magnetic_atom": -1.4}, {"order": "spins opposed in none of the Ru–Ru pairs at 3.51 Å, none at 3.54 Å, all at 5.96 Å and all at 6.67 Å", "energy_meV_per_magnetic_atom": 0.0}, {"order": "parallel spins", "energy_meV_per_magnetic_atom": 0}, {"order": "spins opposed in none of the Ru–Ru pairs at 3.51 Å, all at 3.54 Å, all at 5.96 Å and all at 6.67 Å", "energy_meV_per_magnetic_atom": 1.2}, {"order": "spins opposed in all of the Ru–Ru pairs at 3.51 Å, none at 3.54 Å, none at 5.96 Å and none at 6.67 Å", "energy_meV_per_magnetic_atom": 1.6}]}, "ground_state": {"method": "r²SCAN+rVV10", "program": "dft", "energy_above_hull_meV_per_atom": 19}, "notes_on_the_results": {"notes": ["By their coarse meshes of k-points, the list's energies can be several meV off.", "The crystal's relaxation began in space group C2/c with 12 atoms in the primitive cell, and didn't keep that symmetry.", "Spins are parallel out to 6.07 Å, and opposed in all of the Ru–Ru pairs at 6.67 Å and in 1/3 at 6.85 Å. The spins form (001) layers 1.6 to 5.8 Å apart, two up and two down.", "This is the lowest state found from 29 collinear starts. The list's distances and energies, per Ru, are from rougher runs with fewer k-points, on one structure close to the final one. With the two compared states relaxed and with the full k-points, this state lies 1.3 meV per Ru below parallel spins. The list leaves out further states.", "Parallel spins end 294 meV per Ru lower from a later start than from their first one, which may come from another structure, other moments or another filling of the orbitals.", "The ground state leaves out spin–orbit coupling, which is strong on Ru, and can change or remove the moments, and with them the order and any gap."]}}